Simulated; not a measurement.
{"formula": "Rb2Mn3Br8", "space_group": "R-3m", "property": "a calculation that gave no result", "of": {"calculation": "magnetocrystalline anisotropy", "settings": {"functional": "r2SCAN", "self-consistent": false}}, "method": {"name": "magnetocrystalline anisotropy, for the crystal as relaxed in r²SCAN+U+rVV10 (U = 1.7 eV on Mn)", "program": "dft"}, "notes": ["The remaining notes are on the crystal's structure and ground state.", "In our tests on five chlorides and bromides, the gap in r²SCAN with a U was up to 1.5 eV too narrow.", "r²SCAN+U+rVV10 can choose the wrong magnetic order, or give one to a crystal that really has none."], "caution": "The crystal's structure or ground state is in some doubt; see the notes after the results.", "structure": {"cell": {"a": 7.922, "c": 23.536}, "sites": [["Rb", "6c", 0, 0, 0.3379], ["Mn", "9d", 0.5, 0, 0.5], ["Br", "6c", 0, 0, 0.1005], ["Br", "18h", 0.1604, 0.8396, 0.2291]], "relaxed_in": "r²SCAN+U+rVV10 (U = 1.7 eV on Mn)", "starting_structure": "a calculated one, made by putting other elements into a structure from the Materials Project or the Crystallography Open Database and relaxing it with the learned potential PET-OMat"}, "ground_state": {"method": "r²SCAN+U+rVV10", "program": "dft", "energy_above_hull_meV_per_atom": 46, "magnetic_order": "ferromagnetic", "kind_of_order_is_decided_in_this_method": false}, "notes_on_the_results": {"notes": ["The anisotropy is not settled, since the spins' response to spin–orbit coupling comes out unstable. An unstable response may be the method's fault, or the calculated collinear order may be no minimum.", "The remaining notes are on the crystal's structure and ground state.", "The magnetic order is undecided, since the lowest states are too close to rank with confidence.", "The gap depends on the order: in r²SCAN+U+rVV10 and on the same k-points, another state, with opposed spins and no net moment, has a gap that is 0.17 eV wider."]}, "run_times": {"this_calculation": ["r²SCAN single point with force-theorem magnetic anisotropy, stopped by an error, 3 runs (13 atoms, 25 k-points, spin-polarised): 22 to 25 s each on 16 vCPUs (Intel Xeon), summing to 71 s."]}}